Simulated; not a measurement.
{"material": "amorphous Hf₅₃Al₂₇Si₂₀ oxide", "nominal_atomic_percent": {"Al": 9.42, "Hf": 18.5, "O": 65.1, "Si": 6.98}, "how_its_cells_were_made": "The learned potential PET-MAD-S 1.6 cooled 6 melts of about 102 atoms (starting temperature 4000 to 4200 K) at 89 to 93 K/ps, with its pressure corrected to DFT's, to 45% of their starting temperature, and then to 300 K in a few ps. VASP, in r²SCAN+rVV10 without spin, then relaxed each glass's atoms and volume at 0 K. Springs kept the hot anions from pairing. So fast a quench leaves more disorder than a real glass has, and the composition may really crystallise or unmix.", "cell": "Number 2 of 6. One cell's values scatter about the glass's.", "atoms_in_the_cell": {"Al": 10, "Hf": 19, "O": 67, "Si": 7}, "structure": {"method": "A learned potential's quench, last relaxed in r²SCAN+rVV10 by our DFT code.", "cubic_cell_side_angstrom": 10.836, "positions_angstrom": {"Al": [[8.07, 6.39, 2.91], [0.66, 0.48, 3.56], [2.52, 9.3, 0.79], [3.69, 0.09, 3.22], [10.73, 0.1, 0.72], [5.46, 10.08, 5.01], [10.79, 5.14, 3.14], [9.58, 8.95, 2.94], [3.66, 1.06, 8.16], [2.13, 9.91, 9.14]], "Hf": [[0.83, 4.43, 10.61], [9.14, 6.36, 0.05], [5.1, 7.94, 2.28], [2.2, 10.68, 6.01], [3.05, 5.45, 1.97], [3.85, 6.76, 9.86], [10.08, 9.55, 8.54], [9.24, 6.84, 5.93], [7.06, 0.63, 7.44], [3.14, 4.53, 7.38], [9.19, 10.11, 5.6], [2.75, 1.79, 0.73], [8.88, 3.45, 7.62], [5.5, 2.99, 9.3], [5.33, 5.71, 4.68], [1.99, 7.91, 3.85], [7.87, 9.42, 0.39], [6.61, 5.74, 8.1], [0.83, 2.11, 8.57]], "O": [[4.48, 4.37, 3.31], [9.9, 10.67, 3.83], [5.1, 9.73, 3.3], [2.95, 8.15, 2.02], [9.58, 0.5, 10.24], [8.3, 2.87, 3.36], [6.8, 9.57, 8.02], [8.68, 7.66, 1.79], [0.68, 0.09, 8.63], [5.42, 1.03, 8.47], [0.31, 8.29, 3.06], [9.01, 0.21, 7.54], [8.75, 8.45, 4.48], [2.63, 6.52, 7.94], [6.79, 3.81, 7.85], [2.84, 0.77, 9.73], [7.05, 4.63, 4.81], [6.18, 3.02, 1.86], [7.14, 0.42, 0.15], [4.05, 0.3, 5.07], [7.03, 10.7, 5.54], [2.14, 3.99, 5.79], [10.71, 2.86, 6.68], [9.05, 8.4, 9.96], [9.4, 10.03, 1.53], [4.61, 6.42, 0.94], [8.5, 2.67, 0.69], [7.7, 2.02, 9.06], [2.09, 10.16, 3.84], [10.05, 3.27, 9.17], [5.36, 7.47, 8.49], [3.22, 10.17, 7.69], [5.17, 8.7, 6.0], [6.49, 6.95, 3.44], [1.54, 5.96, 3.23], [0.36, 6.68, 6.35], [0.98, 2.31, 10.61], [10.46, 5.13, 1.38], [3.19, 8.69, 10.1], [7.09, 7.18, 6.67], [2.31, 5.89, 0.05], [2.22, 3.76, 1.45], [1.83, 3.95, 8.8], [1.29, 1.58, 4.78], [1.03, 8.5, 8.3], [3.29, 10.71, 1.46], [4.83, 5.41, 6.51], [4.35, 2.69, 10.83], [3.91, 6.82, 3.77], [5.9, 2.36, 4.37], [4.12, 2.87, 7.91], [7.88, 5.05, 1.76], [0.82, 0.96, 1.91], [9.42, 5.99, 3.98], [0.08, 3.75, 4.14], [8.75, 5.34, 7.17], [10.58, 5.9, 9.75], [6.21, 8.58, 0.83], [1.01, 9.75, 0.02], [3.89, 1.83, 2.74], [9.34, 8.53, 7.0], [2.25, 8.32, 5.88], [7.98, 2.32, 6.03], [7.62, 5.81, 9.79], [2.23, 1.56, 7.15], [4.83, 5.03, 9.17], [0.27, 10.22, 6.09]], "Si": [[5.08, 2.85, 3.05], [0.87, 3.07, 5.35], [7.76, 3.43, 1.92], [7.37, 3.03, 4.7], [1.55, 7.48, 7.13], [8.27, 1.45, 10.48], [6.05, 8.35, 7.29]]}}, "density": {"method": "The volume that VASP's r²SCAN+rVV10 gave after the learned potential's quench.", "known_error": "It was 4% from the measured density (root mean square) in 45 oxide glasses and dense films.", "g_per_cm3": 6.43}, "thermal_conductivity": {"method": "Calculated by the harmonic theory of Allen and Feldman, in r²SCAN+rVV10 without spin, by our plane-wave PAW DFT code. That relaxed the cell's atoms again at its volume, to 0.003 eV/Å, and found its force constants by perturbation theory, at 500 eV and Γ. They were interpolated to 4×4×4 wavevectors, with the long-ranged forces of the Born charges. A mode's diffusivity sums its couplings to the others by the heat flux, and we gave that sum's delta function a Gaussian's standard deviation of 1.3 meV, which is four spacings of the lower half of the modes. The modes have Bose–Einstein statistics, and the structure is frozen at every temperature. Anharmonicity, the long free paths of sound waves, any electrons' heat and a film's interfaces are left out.", "known_error": "It usually reads low, and it failed its check on films. For about 55 bulk oxide glasses at room temperature, it gave a median 0.8 of the measured value, and 0.65 to 1.1 for eight in ten. About a quarter of those were measured as diffusivities, which we multiplied by our own heat capacities. For 19 oxide and nitride films the median was 0.8 too, but that range was 0.5 to 1.6, and it predicted the changes between one laboratory's films no better than assuming none. In–Zn and In–Ga–Zn oxides read 0.45 to 0.75, and no oxide of Hf or Zr could be checked. Other temperatures are nearly unchecked, and the cold values can be much lower still, as Si₃N₄'s was at 100 K.", "at_300_k_w_per_m_k": 0.728, "along_x_y_and_z_at_300_k_w_per_m_k": [0.73, 0.728, 0.725], "by_temperature_w_per_m_k": {"100 K": 0.336, "150 K": 0.474, "200 K": 0.582, "250 K": 0.665, "300 K": 0.728, "400 K": 0.81, "500 K": 0.859, "600 K": 0.89}}, "dielectric_response": {"method": "Perturbation theory in r²SCAN+rVV10 by our DFT code, on a shifted 2×2×2 mesh, with the ions' part from the harmonic modes at Γ. One soft mode can dominate that part in a cell.", "known_error": "These weren't themselves checked against measurements. In 356 oxide cells both constants were a median 2% above those of a method in VASP, whose static constant erred by about 25% against measured oxides. That one was 1.6 to 1.8 times too high for five of nine films with much La or Zr, and only 0.4 to 0.6 of the four highest measured constants, those of Nb₂O₅, SrTa₂O₆, LaLuO₃ and a bismuth borate.", "electronic_dielectric_constant": 3.46, "static_dielectric_constant": 12.1, "mean_born_charges_e": {"Al": 2.92, "Hf": 4.7, "O": -2.13, "Si": 3.44}}, "run_times": ["r²SCAN+rVV10 relaxation, perturbation theory with a field and Allen–Feldman sums in our DFT code (103 atoms): 616 s on 16 vCPUs (AMD EPYC)."]}